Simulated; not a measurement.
{"formula": "CaFeSi", "space_group": "P4/nmm", "property": "magnetic ordering temperature, exchange couplings and magnons", "method": {"name": "r²SCAN linear response, with a classical Monte Carlo", "program": "The DFT code and UppASD 6.0.2"}, "notes": ["The spins are turned slightly, with all the electrons free to relax, and the energy is mapped on E = −Σ J e·e over pairs of unit vectors, so a positive J favours parallel spins.", "The Curie–Weiss temperature is much rougher than an ordering temperature, and can have the wrong sign where couplings compete.", "A coupling's neighbours are the number of such pairs that an atom of its first site has, on average.", "The remaining notes are on the crystal's structure and ground state.", "r²SCAN puts the magnetic metals Cr, Fe and Co too low in energy beside many of their compounds, so one that has been made can seem unstable, most of all where that element is among its competing phases.", "r²SCAN can give a metal moments that are too large, or that the real one lacks, and can choose the wrong order."], "caution": "Some of these results are doubtful; see the notes after them.", "structure": {"origin_choice": 2, "cell": {"a": 4.133, "c": 6.747}, "sites": [["Ca", "2c", 0.25, 0.25, 0.3273], ["Fe", "2a", 0.75, 0.25, 0], ["Si", "2c", 0.25, 0.25, 0.8124]], "relaxed_in": "r²SCAN", "starting_structure": "a calculated one, made by putting other elements into a structure from the Materials Project or the Crystallography Open Database and relaxing it with the learned potential PET-OMat"}, "values": {"neel_temperature_K": 315, "mean_field_temperature_K": 524, "curie_weiss_temperature_K": -647, "model_keeps_the_order": true, "magnon_bandwidth_meV": 331, "fastest_magnon_speed_km_per_s": 100, "slowest_magnon_speed_km_per_s": 25, "mean_spins_with_what_they_induce_μB": {"Fe": 2.63}, "chief_couplings": [{"pair": "Fe–Fe", "distance_Å": 2.92, "neighbours": 2, "spins": "opposed", "J_meV": -62.7}, {"pair": "Fe–Fe", "distance_Å": 2.92, "neighbours": 2, "spins": "parallel", "J_meV": 32.9}, {"pair": "Fe–Fe", "distance_Å": 4.13, "neighbours": 4, "spins": "opposed", "J_meV": -31.4}, {"pair": "Fe–Fe", "distance_Å": 5.85, "neighbours": 2, "spins": "parallel", "J_meV": 1.6}, {"pair": "Fe–Fe", "distance_Å": 5.85, "neighbours": 2, "spins": "parallel", "J_meV": 1.0}, {"pair": "Fe–Fe", "distance_Å": 6.54, "neighbours": 4, "spins": "opposed", "J_meV": -3.0}, {"pair": "Fe–Fe", "distance_Å": 6.54, "neighbours": 4, "spins": "parallel", "J_meV": 2.9}, {"pair": "Fe–Fe", "distance_Å": 7.35, "neighbours": 8, "spins": "half opposed", "J_meV": -0.33}]}, "ground_state": {"method": "r²SCAN", "program": "dft", "energy_above_hull_meV_per_atom": 50, "magnetic_order": "antiferromagnetic"}, "notes_on_the_results": {"notes": ["In this calculation it is a metal.", "All of one atom's couplings add up to: Fe +356 meV. In such a sum each counts as positive where it favours this order. The model fades them out between 12 and 24 Å, and each sum is of the faded ones, though the chief couplings are given whole. Pairs that the crystal's symmetry relates have different couplings in this order, which no Heisenberg model on a rigid lattice would give. One cause may be that the order strains the cell, so that the pairs' lengths differ from those listed by up to 0.08 Å. The couplings are therefore averaged for all but the magnons, and then add up to: Fe +136 meV. In the model, parallel spins lie 151 meV per spin above this order, with the structure held.", "In the model this order is stable against every small turn, so no spiral, canting or other order lies lower.", "The magnons are from linear spin-wave theory without anisotropy. The higher magnons would be broadened by the electrons' spin flips.", "The response is on a k-mesh of 432 points, with a smearing of 0.1 eV.", "A metal's distant couplings converge slowly. In our test on 142 metals of up to 16 atoms, by the force theorem, a k-mesh 1.5 times as fine, with the couplings faded out by 36 Å, changed the mean-field temperature by a median 1%. It changed those stiffnesses and magnon speeds that we would give as values by a median 3%, and one in ten by over 14%, and it reversed the order's stability against small turns in 9 of the metals.", "The remaining notes are on the crystal's structure and ground state.", "In its magnetic order, a distortion strains the crystal by up to 1.4%, which is averaged out in the structure that is given."]}, "run_times": {"this_property": ["r²SCAN single point (12 atoms, 64 k-points, spin-polarised, light settings): 8 s on 4 vCPUs (Intel Xeon).", "r²SCAN single point with exchange couplings (12 atoms, 432 k-points, spin-polarised): 14 min on 8 vCPUs (Intel Xeon).", "UppASD, classical Heisenberg Monte Carlo temperature scan with the model's ground state and spin waves (4 spins and 2,028 couplings per cell, supercells of some thousands of spins): 7.2 min on 2 vCPUs (AMD EPYC).", "Together these used 2.1 vCPU-hours."]}}